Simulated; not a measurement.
{"formula": "MgGaAlO4", "space_group": "P4_122", "property": "dielectric response", "method": {"name": "r²SCAN perturbation theory, at 0 K", "program": "dft", "known_error": "In our tests against measurements, in r²SCAN, electronic permittivities of main-group and closed-shell compounds were typically 4% too high (65 crystals), and static ones under 20 were 4% off (85, mostly measured at room temperature)."}, "notes": ["The indices and the reflectance, at normal incidence, hold well below the gap and above the vibrations, and the polarisability is by Clausius and Mossotti's relation. A single permittivity is a mean over directions, and the single index and the reflectance follow from the mean electronic permittivity. The principal indices are listed lowest first, and the birefringence is their spread.", "Tensors have x along a and y in the plane of a and b, and a Born tensor is that of the atom at its site's listed position, with a row for each direction of the field. An element's sites are numbered in the structure's order.", "The listed frequencies are harmonic, at Γ and transverse, with each degenerate set given once. Stability away from Γ wasn't calculated.", "The static permittivity is for a cell that keeps its shape, so it leaves out any part from a piezoelectric strain.", "The remaining notes are on the crystal's structure and ground state.", "The gap in r²SCAN is typically 20 to 30% too narrow, by our tests."], "caution": "The crystal's structure or ground state is in some doubt; see the notes after the results.", "values": {"static_permittivity": 8.83, "electronic_permittivity": 3.24, "ionic_permittivity": 5.59, "refractive_index": 1.8, "principal_refractive_indices": [1.8, 1.8, 1.8], "birefringence": 0.001, "reflectance_below_the_gap": 0.082, "electronic_polarisability_Å3_per_formula_unit": 6.94, "static_permittivity_tensor": [[8.79, 0, 0], [0, 8.79, 0], [0, 0, 8.91]], "electronic_permittivity_tensor": [[3.24, 0, 0], [0, 3.24, 0], [0, 0, 3.24]], "born_charges_e": [{"site": "Mg", "mean": 1.99, "tensor": [[2.13, 0, -0.08], [0, 1.86, 0], [-0.06, 0, 1.99]]}, {"site": "Ga", "mean": 3.1, "tensor": [[3.0, 0, 0.09], [0, 3.19, 0], [0.11, 0, 3.11]]}, {"site": "Al", "mean": 2.89, "tensor": [[2.89, -0.03, 0.15], [-0.03, 2.89, -0.15], [-0.1, 0.1, 2.88]]}, {"site": "O1", "mean": -1.98, "tensor": [[-2.28, -0.17, -0.28], [-0.22, -1.84, -0.04], [-0.23, 0, -1.82]]}, {"site": "O2", "mean": -2.01, "tensor": [[-1.78, 0.2, -0.01], [0.15, -2.08, -0.2], [-0.06, -0.24, -2.17]]}], "infrared_active_frequencies_cm-1": [162, 167, 235, 254, 261, 291, 295, 303, 310, 339, 347, 356, 360, 394, 402, 428, 436, 443, 452, 494, 495, 497, 514, 560, 573, 612, 643, 654, 673, 708, 785], "permittivity_that_each_adds": [0.01, 0.0, 0.08, 0.06, 0.12, 0.04, 0.0, 0.06, 0.0, 0.04, 0.15, 0.0, 0.4, 0.59, 1.24, 1.41, 0.04, 0.01, 0.02, 0.01, 0.06, 0.13, 0.0, 0.02, 0.0, 0.22, 0.55, 0.11, 0.16, 0.05, 0.02], "other_optical_frequencies_cm-1": [156, 160, 180, 215, 247, 292, 292, 307, 319, 350, 359, 408, 414, 431, 440, 441, 444, 451, 514, 551, 555, 565, 580, 589, 619, 642, 664, 703, 722, 750], "highest_polar_longitudinal_frequency_cm-1": 834}, "structure": {"cell": {"a": 5.774, "c": 8.158}, "sites": [["Mg", "4a", 0, 0.2442, 0], ["Ga", "4b", 0.5, 0.2418, 0], ["Al", "4c", 0.2535, 0.2535, 0.375], ["O", "8d", 0.0036, 0.2579, 0.7477], ["O", "8d", 0.2579, 0.4927, 0.9932]], "relaxed_in": "r²SCAN", "starting_structure": "a calculated one from the Open Quantum Materials Database"}, "ground_state": {"method": "r²SCAN", "program": "dft", "energy_above_hull_meV_per_atom": 55, "magnetic_order": "none"}, "notes_on_the_results": {"notes": ["Of the 5.59 that the ions add to the mean permittivity, 1.41 comes from the vibration at 428 cm⁻¹ (kinetic energy 56% Mg and 38% O), 1.24 from that at 402 cm⁻¹ (63% O and 26% Mg) and 0.59 from that at 394 cm⁻¹ (61% O, 18% Ga and 17% Mg). The lowest vibration that adds 0.1 or more is at 261 cm⁻¹ (37% Mg, 37% Ga, 15% O and 12% Al), and adds 0.12. The polar vibrations' mean frequency, weighted by what each adds and taken over inverse squares, is 418 cm⁻¹. That leaves out those under 254 cm⁻¹, which together add only 0.10.", "The lowest optical vibration's kinetic energy is 82% Ga, and the highest one's 73% O and 25% Al.", "The remaining notes are on the crystal's structure and ground state.", "The crystal lies 55 meV per atom above another structure of this formula, one from OQMD in space group P4_122 too but with its atoms arranged differently."]}, "run_times": {"this_property": ["r²SCAN DFPT Γ-point phonons, permittivity and Born charges with their ground state (28 atoms, 36 k-points, further k-points of its own for the field's response): 87 s on 16 vCPUs (Intel Xeon)."]}}